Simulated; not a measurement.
{"formula": "Mn3O4", "space_group": "I4_1/amd", "property": "the electronic and static permittivities, Born charges and optical vibrations at Γ", "method": {"name": "the dielectric response, starting from the crystal as relaxed in HSE06+D3", "program": "our DFT code", "run_in": "HSE06+D3", "as_run": ["Our DFT code calculated the response to a field and the vibrations at Γ by perturbation theory in HSE06+D3, for the relaxed crystal, in its magnetic order and averaged over that order's domains. The force constants come from a coarser k-mesh than usual, on which soft polar vibrations come out too soft."], "by_quantity": ["birefringence: HSE06+D3, of the electrons alone, at long wavelengths; in size", "refractive index: HSE06+D3, of the electrons alone, at long wavelengths"], "in_general": "Perturbation theory gives the electronic permittivity and, except in most magnets, the Born charges. Where it can't take the ground state's functional, another stands in. Harmonic vibrations give the ions' part. Against measurements, r²SCAN's electronic permittivity was typically 5% off (HSE06's 2%), at worst 31% high or 66% low, and the top frequency 3%. Across 120 crystals, r²SCAN's static permittivity was typically 4% off below 20, and 21% above. Our DFT code gives the electrons' response and force constants. A repeat uses VASP. Our own scripts take slopes where runs give only forces or Berry phases, impose symmetry and sum rules, find the modes, and apply Gonze and Lee's formulas."}, "notes": ["Our DFT code calculated the response to a field and the vibrations at Γ by perturbation theory in HSE06+D3, for the relaxed crystal, in its magnetic order and averaged over that order's domains. The force constants come from a coarser k-mesh than usual, on which soft polar vibrations come out too soft."], "caution": "Some of these results are doubtful; see the notes after them.", "structure": {"origin_choice": 2, "cell": {"a": 5.718, "c": 9.407}, "sites": [["Mn", "4a", 0, 0.75, 0.125], ["Mn", "8d", 0, 0, 0.5], ["O", "16h", 0, 0.028, 0.2582]], "relaxed_in": "HSE06+D3", "starting_structure": "a measured one from the Crystallography Open Database"}, "values": {"electronic_permittivity": 4.69, "static_permittivity": 10.9, "refractive_index": 2.165, "birefringence": 0.272, "lowest_optical_vibration_at_Γ_in_cm⁻¹": 126, "highest_vibration_at_Γ_without_the_longitudinal_shift_in_cm⁻¹": 687, "highest_vibration_at_Γ_with_the_longitudinal_shift_in_cm⁻¹": 732}, "notes_on_the_results": {"notes": ["Electronic permittivity ε∞, with the ions held: 5.07 in the plane of a and b and 3.92 along c, with a mean of 4.69. Well below the gap and above the vibrations, the mean gives a refractive index of 2.165, and the birefringence is 0.272, with the lower index for a field along c.", "Born charges in e, as means over directions: Mn1 +2.32, Mn2 +3.08 (principal values +2.27, +2.32 and +4.63), O −2.12 (principal values −2.52, −2.13 and −1.70).", "Static permittivity, with the ions free and the cell held: 10.7 in the plane of a and b and 11.4 along c, with a mean of 10.9. Of the 6.26 that the ions add to the mean, 2.21 comes from the vibration at 499 cm⁻¹ (kinetic energy 67% O and 33% Mn), 2.12 from that at 294 cm⁻¹ (72% O and 28% Mn) and 0.52 from that at 246 cm⁻¹ (52% Mn and 48% O). The lowest vibration that adds 0.1 or more is at 126 cm⁻¹ (81% Mn and 19% O), and adds 0.15. The polar vibrations' mean frequency, weighted by what each adds and taken over inverse squares, is 306 cm⁻¹.", "Optical vibrations at Γ, without the longitudinal shift, run from 126 to 687 cm⁻¹, and number 39. The lowest one's kinetic energy is 81% Mn and 19% O, and the highest one's 100% O. With the field that a long polar wave brings, the highest frequency in any direction is 732 cm⁻¹, and that vibration's kinetic energy is 71% O and 29% Mn."], "on_the_method": {"caveats": ["D3's coefficients change steeply with this crystal's size, which may have given it a false cell, energy, modulus or magnetic order."]}}, "run_times": {"this_calculation": ["Our DFT code, HSE06+D3 DFPT Γ-point phonons with their ground state (14 atoms, 3×3×3 k-mesh, spin-polarised): 71 min on 16 vCPUs (AMD EPYC).", "Our DFT code, HSE06 single point (14 atoms, 4×4×4 k-mesh, spin-polarised): 3.3 min on 16 vCPUs (AMD EPYC).", "Our DFT code, HSE06 DFPT permittivity and Born charges with their ground state (14 atoms, 4×4×4 k-mesh, 4×4×4 k-mesh for the field's response in a reduced basis, 3×3×3 k-mesh for the exact exchange in that response, spin-polarised): 31 min on 32 vCPUs (AMD EPYC).", "Together these used 36 vCPU-hours."]}}